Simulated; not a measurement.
{"formula": "BaTiO3", "space_group": "R3m", "property": "a dopant's or impurity's charge states, levels and formation energy", "of": {"defect": "Ta on Ba's site"}, "series": ["Guests on Ba's site in BaTiO3 (R3m)", "Ta on Ba's site in different crystals"], "results": {"r²SCAN": {"method": {"name": "r²SCAN supercell at one k-point, searched from several starting structures in PBEsol, corrected for its size, and set against HSE06's band edges, with the energies of the states that are stable or nearly so from a larger supercell of 130 atoms", "program": "VASP 6.6.1 for the supercells and the alignment of the band edges, and our DFT code for the host's permittivities, gap in HSE06 and competing phases, with our own scripts for the search, the relaxations and the size correction", "known_error": "As it's run here, against 33 measured levels of 4d and 5d metals on a site (21 in Si or Ge), this method was 0.18 eV off on average, or 14% of the gap (35% at worst), and mostly too high, where guessing mid-gap is 26% off. Any that it didn't find in the gap (5) count as at its edge. That passed our mark. The tests of the method as it's run here weren't blind: the calculation, and our rules for which values count, were refined after results on those cases had been seen, though nothing was fitted to them. Formation energies were checked only for 8 interstitial 3d metals in Si, and were 0.43 eV (16%) from measured ones on average, and mostly too low.", "formation_energies": "They are VASP's, all lowered by 0.15 eV, which is our DFT code's difference from it on single points at a charge of +3, each with its own elements. That is because VASP's PAW files here are lighter."}, "values": {"host_band_gap_in_HSE06_eV": 3.96, "stable_charges": [3, 2, 1], "further_charges_may_be_stable": true, "transition_levels": [{"charges": "+3/+2", "rests_on": "the carrier's orbital in the distorted cell without it, which avoids self-interaction", "above_valence_band_eV": 3.42, "below_conduction_band_eV": 0.54, "kind": "electron localised at the defect"}, {"charges": "+2/+1", "above_valence_band_eV": null, "below_conduction_band_eV": null}], "formation_energy_with_fermi_level_at_valence_band_top_eV": {"+3": -6.75, "+2": -3.33, "+1": null}, "formation_energy_with_fermi_level_in_mid_gap_eV": -0.81, "growth_for_these_energies": {"favours_the_defect": "most", "chemical_potentials_from_elements_at_0_K_eV": {"Ta": -0.69, "Ba": -2.32}, "in_equilibrium_with": ["solid Ba₂Ti₁₃O₂₂ from the Materials Project", "solid Ba₃Ti₂TaO₉ (structure by analogy)", "solid Ba₂Ti₆O₁₃ from the Materials Project"]}, "unpaired_electrons": {"+3": 0, "+2": 1}, "capture_of_a_carrier": {"charge_before": 2, "captures": "hole", "zero_phonon_line_eV": 3.42, "relaxation_energy_eV": 0.41, "huang_rhys_factor": 5.0, "classical_barrier_to_nonradiative_capture_eV": 5.53, "emission_peak_if_radiative_eV": 3.01, "emission_width_at_300_K_eV": 0.45}}, "bader_charges": {"method": "Bader's partition of r²SCAN's density in our DFT code, on VASP's structures and spins, in units of e. They are usually much smaller than formal charges.", "by_the_cell's_charge": {"+3": {"guest": 2.96, "atom_that_it_replaces": 1.58, "nearest_neighbours": [{"element": "O", "count": 6, "mean_charge": -1.28, "in_the_perfect_crystal": -1.29}]}}}, "second_code": {"method": "Our DFT code repeated the stable states in r²SCAN as single points on VASP's structures and spins, with its own PAW files and its own energies of the elements. It then searched each for a lower electronic state, with the spin free and the atoms held. The structures, the band edges, any change in a larger supercell and any hydrogen-like estimate are taken from the first calculation, so those aren't checked. For a localised carrier only the closed shell at its structure was repeated, since its energy is taken from that.", "levels_above_valence_band": {"(+3/+2)": {"VASP_eV": 3.42, "dft_eV": 3.45, "difference_as_percent_of_the_gap": 0.8}}, "formation_energy_from_the_elements_in_mid_gap": {"dft_eV": 0.82, "difference_as_percent": -15.7}, "search_by_charge": {"+3": "It found no state more than 0.05 eV lower."}}}, "HSE06": {"method": {"name": "HSE06 supercell at one k-point, with the atoms relaxed from where r²SCAN left them after a search in PBEsol, and corrected for its size, with r²SCAN's changes of energy in a larger supercell of 130 atoms", "program": "Our DFT code, after the semilocal runs in VASP 6.6.1, with our own scripts for the search, the relaxations and the size correction", "known_error": "As it's run here, against 33 measured levels of 4d and 5d metals on a site (21 in Si or Ge), this method was 0.12 eV off on average, or 10% of the gap (32% at worst), and mostly too high, where guessing mid-gap is 26% off. Any that it didn't find in the gap (6) count as at its edge. That passed our mark. The tests of the method as it's run here weren't blind: the calculation, and our rules for which values count, were refined after results on those cases had been seen, though nothing was fitted to them."}, "values": {"host_band_gap_eV": 4.16, "stable_charges": null, "transition_levels": [{"charges": "+3/+2", "above_valence_band_eV": 3.28, "below_conduction_band_eV": 0.88}, {"charges": "+2/+1", "above_valence_band_eV": null, "below_conduction_band_eV": null}, {"charges": "+1/0", "above_valence_band_eV": null, "below_conduction_band_eV": null}], "capture_of_a_carrier": {"charge_before": 2, "captures": "hole", "zero_phonon_line_eV": 3.28, "relaxation_energy_eV": 0.8, "mean_phonon_energy_meV": 86, "huang_rhys_factor": 9.2, "classical_barrier_to_nonradiative_capture_eV": 1.93, "emission_peak_if_radiative_eV": 2.48, "emission_width_at_300_K_eV": 0.64}}}, "DD-RSH-CAM": {"method": {"name": "DD-RSH-CAM supercell at one k-point, with the atoms relaxed from where r²SCAN left them after a search in PBEsol, and corrected for its size, with r²SCAN's changes of energy in a larger supercell of 130 atoms", "program": "Our DFT code, after the semilocal runs in VASP 6.6.1, with our own scripts for the search, the relaxations and the size correction", "known_error": "As it's run here, against 31 measured levels of 4d and 5d metals on a site (21 in Si or Ge), this method was 0.17 eV off on average, or 13% of the gap (32% at worst), and mostly too high, where guessing mid-gap is 25% off. Any that it didn't find in the gap (6) count as at its edge. That passed our mark. It gave no value for 2 more. The tests of the method as it's run here weren't blind: the calculation, and our rules for which values count, were refined after results on those cases had been seen, though nothing was fitted to them."}, "values": {"host_band_gap_eV": 5.19, "stable_charges": null, "transition_levels": [{"charges": "+3/+2", "above_valence_band_eV": 3.62, "below_conduction_band_eV": 1.57}, {"charges": "+2/+1", "above_valence_band_eV": null, "below_conduction_band_eV": null}, {"charges": "+1/0", "above_valence_band_eV": null, "below_conduction_band_eV": null}], "capture_of_a_carrier": {"charge_before": 2, "captures": "hole", "zero_phonon_line_eV": 3.62, "relaxation_energy_eV": 0.98, "mean_phonon_energy_meV": 87, "huang_rhys_factor": 11.3, "classical_barrier_to_nonradiative_capture_eV": 1.77, "emission_peak_if_radiative_eV": 2.64, "emission_width_at_300_K_eV": 0.71}}}}, "formation_energy_from_the_elements_in_mid_gap": {"about": "The guest comes from its element at 0 K, and any atom that it replaces returns to its own, so no compound limits their chemical potentials. The Fermi level is in the middle of HSE06's gap, and each method has its own lowest charge there. The elements have r²SCAN's structures and magnetic orders in each method, but for weak moments and moves worth under 0.05 eV, and any change that r²SCAN found in a larger supercell is added in each. Unless it's noted otherwise, the r²SCAN and rev-vdW-DF2 values are VASP's, shifted by our DFT code's difference from it on single points in r²SCAN. The HSE06 value comes from the same code and supercells as its levels, with no dispersion forces. The rev-vdW-DF2 value comes from single points in VASP on r²SCAN's structures and spins, at each charge within 0.5 eV of the lowest in r²SCAN. HSE06's and rev-vdW-DF2's formation energies haven't been checked against measurements. HSE06's value rests on elemental Ta, and a hybrid is poorly suited to a metal with partly filled d bands.", "r²SCAN": {"program": "VASP, shifted towards our DFT code", "charge": 3, "energy_eV": 0.82}, "HSE06": {"program": "our DFT code", "charge": 3, "energy_eV": 0.68, "by_charge_with_fermi_level_at_valence_band_top_eV": {"+3": -5.55, "+2": -2.28}}, "rev-vdW-DF2": {"program": "VASP, shifted towards our DFT code", "charge": 3, "energy_eV": 1.27}, "agreement": {"on_the_sign": "they agree", "spread_eV": 0.59, "spread_as_percent_of_the_mean_size": 64}}, "explaining_quantities": {"about": "These are for the first supercell, and the charges that came out stable, except those whose energy is only an estimate. Each functional relaxes from the last one's structure, and stops once it's predicted to gain under 8 meV more (16 in r²SCAN, after its first step), so distances may be a few hundredths of an Å off its own minimum, or still the last one's. One k-point can split bonds that should be equal, by as much as 6% for a soft centre in a narrow gap, and so a splitting of that size doesn't show a real distortion. A guest's move off its site may be false too. Orbitals are Kohn–Sham ones at the supercell's one k-point, which misses the band edges, and count from that functional's own valence-band top with no correction for the cell's charge, so they aren't transition levels. The nearest atoms needn't all be bonded.", "host_band_edges_on_r²SCAN's_structure_with_the_mean_potentials_aligned": {"r²SCAN": {"valence_band_top_eV": 0.0, "conduction_band_bottom_eV": 2.83}, "HSE06": {"valence_band_top_eV": -0.73, "conduction_band_bottom_eV": 3.23}}, "host_static_permittivity_in_r²SCAN_principal_values": [23.8, 46.5, 46.5], "r²SCAN": {"moments_and_shares": "within VASP's atomic spheres", "nearest_atoms_of_the_replaced_atom_Å": {"O": [2.79, 2.79, 2.8, 2.84, 2.84, 2.84, 2.84, 2.84, 2.85, 2.91, 2.91, 2.91]}, "by_charge": {"+3": {"nearest_atoms_Å": {"O": [1.91, 2.05, 2.06, 2.08, 2.09, 2.16, 3.29, 3.37], "Ti": [3.03, 3.03, 3.36], "Ba": [3.33]}, "guest_off_its_site_Å": 0.97, "largest_move_of_a_host_atom_Å": 0.75, "the_cell's_moment_μB": 0, "highest_filled_orbital": {"eV": -0.18, "percent_on_the_guest": 0}, "lowest_empty_orbital": {"eV": 2.81, "percent_on_the_guest": 1}}, "+2": {"nearest_atoms_Å": {"O": [1.91, 2.05, 2.06, 2.08, 2.08, 2.18, 3.28, 3.36], "Ti": [3.02, 3.02, 3.35], "Ba": [3.33]}, "guest_off_its_site_Å": 0.98, "largest_move_of_a_host_atom_Å": 0.76, "percent_of_the_trapped_carrier_on_the_guest": 0}}}, "HSE06": {"moments_and_shares": "Hirshfeld's and Voronoi's, in our DFT code", "nearest_atoms_of_the_replaced_atom_Å": {"O": [2.77, 2.77, 2.77, 2.84, 2.84, 2.84, 2.84, 2.84, 2.85, 2.93, 2.93, 2.94]}, "by_charge": {"+3": {"is_settled": false, "nearest_atoms_Å": {"O": [1.89, 2.02, 2.05, 2.05, 2.06, 2.19, 3.3, 3.42], "Ti": [3.03, 3.03, 3.35], "Ba": [3.33]}, "guest_off_its_site_Å": 1.0, "largest_move_of_a_host_atom_Å": 0.81, "the_cell's_moment_μB": 0, "highest_filled_orbital": {"eV": -0.19, "percent_on_the_guest": 0}, "lowest_empty_orbital": {"eV": 4.2, "percent_on_the_guest": 1}}, "+2": {"is_settled": false, "nearest_atoms_Å": {"O": [1.89, 2.04, 2.05, 2.05, 2.06, 2.18, 3.33, 3.4], "Ti": [3.03, 3.04, 3.34], "Ba": [3.33]}, "guest_off_its_site_Å": 0.98, "largest_move_of_a_host_atom_Å": 0.81, "the_cell's_moment_μB": 1, "moment_on_the_guest_μB": 0.0, "highest_filled_orbital": {"eV": 2.8, "percent_on_the_guest": 0}, "lowest_empty_orbital": {"eV": 4.36, "percent_on_the_guest": 7}}}}, "DD-RSH-CAM": {"moments_and_shares": "Hirshfeld's and Voronoi's, in our DFT code", "nearest_atoms_of_the_replaced_atom_Å": {"O": [2.77, 2.77, 2.77, 2.84, 2.84, 2.84, 2.84, 2.84, 2.85, 2.94, 2.94, 2.94]}, "by_charge": {"+3": {"is_settled": false, "nearest_atoms_Å": {"O": [1.89, 2.01, 2.03, 2.04, 2.06, 2.17, 3.31], "Ti": [3.03, 3.04, 3.33, 3.41], "Ba": [3.34]}, "guest_off_its_site_Å": 1.01, "largest_move_of_a_host_atom_Å": 0.88, "the_cell's_moment_μB": 0, "highest_filled_orbital": {"eV": -0.2, "percent_on_the_guest": 0}, "lowest_empty_orbital": {"eV": 5.25, "percent_on_the_guest": 4}}, "+2": {"is_settled": false, "nearest_atoms_Å": {"O": [1.88, 2.02, 2.03, 2.04, 2.05, 2.19, 3.34, 3.41], "Ti": [3.02, 3.04, 3.33], "Ba": [3.33]}, "guest_off_its_site_Å": 0.99, "largest_move_of_a_host_atom_Å": 0.87, "the_cell's_moment_μB": 1, "moment_on_the_guest_μB": 0.0, "highest_filled_orbital": {"eV": 2.25, "percent_on_the_guest": 0}, "lowest_empty_orbital": {"eV": 5.36, "percent_on_the_guest": 22}}}}}, "structure": {"host": {"relaxed_in": "r²SCAN", "relaxed_by": "our DFT code", "cell": {"a": 5.68, "c": 6.994}, "sites": [["Ba", "3a", 0, 0, 0], ["Ti", "3a", 0, 0, 0.4865], ["O", "9b", 0.1634, 0.8366, 0.3496]], "starting_structure": "a measured one from the Crystallography Open Database"}, "defect_in_r²SCAN": {"supercell_vectors_Å": [[-5.68, 6.558, -4.663], [2.84, 8.198, 4.663], [5.68, 6.558, -4.663]], "the_16_nearest_atoms_from_the_guest_by_charge_Å": {"+3": [["O", 0.82, 0.71, -1.57], ["O", 1.95, 0.12, 0.6], ["O", 0.5, -1.86, 0.74], ["O", -0.61, -1.4, -1.41], ["O", 0.25, 1.94, 0.72], ["O", -1.75, 0.8, -0.99], ["Ti", 2.43, 1.73, -0.52], ["Ti", -0.64, -0.02, -2.96], ["O", 0.74, -0.68, 3.13], ["Ba", 2.31, -1.66, -1.72], ["Ti", 2.23, -1.64, 1.91], ["O", -2.21, -2.42, 0.79], ["Ti", -0.67, -3.32, -0.48], ["O", -2.32, 2.62, 0.87], ["O", -0.74, 1.69, 3.2], ["O", -3.62, 0.02, 0.84]], "+2": [["O", 0.84, 0.7, -1.56], ["O", 1.96, 0.11, 0.62], ["O", 0.5, -1.86, 0.73], ["O", 0.24, 1.94, 0.71], ["O", -0.61, -1.4, -1.41], ["O", -1.75, 0.8, -1.03], ["Ti", 2.41, 1.74, -0.51], ["Ti", -0.67, -0.01, -2.95], ["O", 0.74, -0.68, 3.13], ["Ba", 2.31, -1.67, -1.72], ["Ti", 2.22, -1.63, 1.91], ["O", -2.2, -2.43, 0.77], ["Ti", -0.69, -3.31, -0.47], ["O", -2.32, 2.63, 0.87], ["O", -3.62, 0.07, 0.81], ["O", -0.75, 1.74, 3.2]]}}}, "notes": {"on all the methods": ["Charges from +3 to +1 were calculated, in a supercell of 60 atoms whose images lie 9.8 Å apart. There, at one mean-value k-point, away from Γ, VASP relaxed 26 defect structures with PBEsol, and then, with r²SCAN, the best at each charge that the defect held. A relaxation stops, often at its first step in the second functional, once it is predicted to gain under 4 meV more in the first or 8 meV in the second (16 after its first step), and that gain is counted. One that runs out of steps may have up to 50 meV left. The size correction (after Kumagai and Oba) uses a static permittivity of 24 to 47 by axis. Of the structures in PBEsol, 12 began from random distortions, at a charge of +3. Where PBEsol left other forms near the best there, the lowest few were relaxed in r²SCAN too. That stage found no clearly lower state that is counted. Since the first supercell's size can decide between close structures, two more of them, at a charge of +3, were relaxed in r²SCAN in a larger one too. No clearly lower state came of that.", "Only the nearest neighbours are listed, so longer bonds may be left out.", "Every value leaves out spin–orbit coupling, which in r²SCAN hardly changes the host's gap. It is strong in the 5d shell of Ta, so any level or spin that involves that shell is less sure.", "The host was relaxed with its symmetry kept. On a coarser k-mesh that both codes took, VASP's gap with the supercell's PAW files differs from our DFT code's in HSE06 by −0.079 eV (−2.0%), and in DD-RSH-CAM by −0.089 eV (−1.8%). The conduction-band bottom is set by our DFT code's gap, so depths below it from VASP's cells would change by as much against VASP's own.", "DD-RSH-CAM's share of exact exchange comes from the electronic permittivity in r²SCAN, and wasn't made self-consistent. Fitted to the screening in the random-phase approximation on r²SCAN's bands, its inverse range is 1.46 Å⁻¹.", "The search can still miss a lower structure. In 91 settled defects of a random sample, twelve further random starting structures at each charge that they held lowered the least energy at some Fermi level by over 0.1 eV in 11, in r²SCAN's first supercell. The median of those falls was 0.4 eV (17% of the gap), and the largest 1.9 eV. Counting unstable charges too, 27 of 424 states fell by over 0.1 eV. This record's values include no such further random structures.", "To scale any error here, 0.1 eV is 2.5% of this crystal's gap in HSE06. The tests and other runs of ours that the methods' notes cite mostly used earlier builds of the programs."], "on r²SCAN": ["Aligned by the mean electrostatic potential, HSE06's valence-band top lies 0.73 eV below r²SCAN's, and its conduction-band bottom 0.41 eV above r²SCAN's, whose gap is 2.83 eV with the supercell's settings. Unless it is said below, a deep level stays put while those edges move, so its depth changes by that edge's shift.", "With r²SCAN, VASP also relaxed the states that are stable or nearly so in a larger supercell, of 130 atoms whose images lie 12.7 Å apart, and corrected them likewise. That changed their energies by +0.12 eV at +3 and −0.01 eV at +2 with the electron trapped. The results include those changes, while the structures are the first cell's. Any other charge takes the change of the nearest one that was repeated without a trapped carrier. Counting from the valence-band top, the first cell alone gave (+3/+2) at 3.54 eV; (+2/+1) not settled; (+1/0) not settled. A still larger cell might move (+3/+2) and the formation energy by up to as much again, either way.", "At the level (+3/+2) the electron is localised on a single Ti (one with 6 O neighbours). Its energy is taken from the orbital that it fills, in the distorted cell with that orbital empty, since r²SCAN would spread it out, and moves with the conduction-band bottom from r²SCAN to HSE06. The level (+2/+1) isn't given: a further electron may well be held like the one before it, but this method can't show how deeply. It isn't known whether the defect can turn negative.", "At a charge of +3, it has 6 O at 1.91 to 2.16 Å, where Ba had 12 O at 2.78 to 2.93 Å (of which 6 O are now 3.29 to 3.82 Å away), and lies 1.0 Å off the site, and 3 O atoms have moved 0.6 to 0.8 Å towards the defect's site. At a charge of +2 the defect has the localised electron. 55% of its orbital is on one Ti, with 25% in all on three more Ti nearby. The first Ti's 6 bonds to O, of 1.80 to 2.21 Å, change by between −0.03 and +0.10 Å.", "At a charge of +2 the defect can capture a hole from the valence-band top, which frees 3.42 eV. The atoms then move, by 1.1 amu^½ Å in mass-weighted distance, and give 0.41 eV to phonons, so the emission peaks at 3.01 eV. That relaxation includes its change of −0.06 eV from the first supercell to the larger one in r²SCAN, since that cell changed the two charges' energies unequally. Of the first supercell's 0.47 eV, 0.27 eV is the correction for the cell's size, mostly for the ions' polarisation beyond it. The motion and its forces are only those within the cell. By the forces that set off that motion, the phonons' mean energy is 82 meV, and so the Huang–Rhys factor is 5.0. That makes the band 0.43 eV wide at half its height in the cold, and 0.45 eV at 300 K. The two states' parabolas cross 5.5 eV up, which is the classical barrier to capture without light. Any error in HSE06's gap passes into these energies. Stiff modes rule the phonons' mean energy, so the Huang–Rhys factor is a lower bound. This isn't the light of a transition within Ta's own d or f shells, which wasn't calculated. The hole is taken from its band's edge, though by this method it first traps itself in this crystal, by 0.28 eV, which would lower the zero-phonon line by as much. In our tests of an earlier version of this method in GaN, emission peaks were 0.15 to 0.9 eV too low, or 4 to 26% of its gap.", "Where Ta has a partly filled d or f shell, its levels are less sure, since r²SCAN misplaces such a shell.", "By this method an electron also traps itself in the perfect crystal, by 0.26 eV, so no more than the rest of its depth binds it to the defect. Whether a charge more negative than +1 is stable isn't known, since that turns on an energy that this method can't give.", "These numbers aren't settled, and are only for information. With the Fermi level at the valence-band top, the formation energy came out at 0.57 eV or less at a charge of +1 and 4.51 eV or less at 0. A bound isn't a run's energy, but that of the next charge with a weakly bound carrier added.", "O₂ is taken as no richer than at 1000 K and 1 bar, and all else is at 0 K. With the Fermi level less than 2.25 eV above the valence-band top its energy is below zero, so it would form until it had pushed the Fermi level back.", "In such a compound of Ti, HSE06's gap may be too wide as well as too narrow, and the levels' depths err with it. The edges' error also passes into the formation energies of charged states, and of those with a shallow or localised carrier.", "The chemical potentials rest on energies at 0 K in r²SCAN, by our DFT code, of the elements, the host and any competing phases, each relaxed within its symmetry and searched for lower magnetic states in small cells. Those phases were picked from lists of known and predicted crystals by earlier calculations and learned potentials' estimates, so one may have been missed. Unmeasured cells that seem to be only the host with a little of the guest weren't counted.", "The potentials depend on a compound of which our lists have no measured structure. If it isn't really so stable, the defect would usually cost less."], "on HSE06": ["Our DFT code then relaxed the perfect cell and two of the defect's structures in HSE06, on the same lattice. The perfect cell's atoms moved by up to 0.04 Å, which gained 0.23 eV, and the defect's structures were given the same moves beforehand. The valence-band top and the gap of 4.16 eV are HSE06's by our DFT code for the crystal's own cell, whose atoms were relaxed likewise, but on a k-mesh and with its symmetry kept. That widened the gap by 0.20 eV.", "At each structure's end our DFT code searched for a lower electronic state, with the net spin free. The atoms were held in that search, so it can miss a state that is lower only once they have moved. For the states that count it found none more than 0.03 eV lower.", "With r²SCAN, VASP also relaxed the states that are stable or nearly so in a larger supercell, of 130 atoms whose images lie 12.7 Å apart, and corrected them likewise. That changed their energies by +0.12 eV at +3 and −0.01 eV at +2. HSE06 wasn't run in that cell, and its energies at those charges are given the same changes. A still larger cell might move a level by up to as much again, either way. Any other charge takes the change of the nearest one that was repeated without a trapped carrier. Where its own electron is spread and not trapped, that state takes the change of the one without it.", "As the Fermi level rises through the gap, the defect's charge seems to go from +3 to +2, then +1, then 0. (+3/+2) lies 3.28 eV above the valence-band top and 0.88 eV below the conduction-band bottom. (+2/+1) isn't settled: at a charge of +1, a further electron may well be held like the one before it, but this method can't show by how much. (+1/0) isn't settled: at a charge of +1, a further electron may well be held like the one before it, but this method can't show by how much. It isn't known whether the defect can turn negative.", "Counting from the valence-band top, the study from r²SCAN's energies, in HSE06's gap of 3.96 eV on r²SCAN's structure, has (+3/+2) at 3.42 eV; (+2/+1) not settled; (+1/0) not settled. That study's energy at a charge of +2 isn't plain r²SCAN's, whose self-interaction tends to spread a carrier. The trapped electron's energy is taken from its orbital, as calculated in the same structure without that carrier. Not all of that study's levels are settled.", "At a charge of +3, it has 6 O at 1.89 to 2.19 Å, where Ba had 12 O at 2.75 to 2.95 Å (of which 6 O are now 3.30 to 3.87 Å away), and lies 1.0 Å off the site, and 3 O atoms have moved 0.6 to 0.8 Å towards the defect's site. At a charge of +2, with one unpaired electron and 75% of the atoms' spin on one Ti, it has 6 O at 1.89 to 2.18 Å, where Ba had 12 O at 2.75 to 2.95 Å (of which 6 O are now 3.33 to 3.85 Å away), and lies 1.0 Å off the site, and 3 O atoms have moved 0.6 to 0.8 Å towards the defect's site.", "The defect's own relaxation in HSE06 gained 0.22 eV at +3 and 0.33 eV at +2. With self-interaction taken out, the study in r²SCAN traps an electron 0.54 eV from the conduction-band bottom, at a charge of +2. Methods can differ by half an eV or more on such a carrier, even on one structure.", "At a charge of +2 the defect can capture a hole from the valence-band top, which frees 3.28 eV. The atoms then move, by 1.5 amu^½ Å in mass-weighted distance, and give 0.80 eV to phonons, so the emission peaks at 2.48 eV. Of that relaxation, 0.21 eV is the correction for the cell's size, mostly for the ions' polarisation beyond it. The motion and its forces are only those within the cell. By the forces that set off that motion, the phonons' mean energy is 86 meV, and so the Huang–Rhys factor is 9.2. That makes the band 0.62 eV wide at half its height in the cold, and 0.64 eV at 300 K. The two states' parabolas cross 1.9 eV up, which is the classical barrier to capture without light. Any error in HSE06's gap passes into these energies. Stiff modes rule the phonons' mean energy, so the Huang–Rhys factor is a lower bound. This isn't the light of a transition within Ta's own d or f shells, which wasn't calculated. This hybrid's light, as it's calculated here, wasn't checked against measurement.", "Where Ta has a partly filled d or f shell, its levels are less sure, since its starting structures and spins come from semilocal functionals, and a hybrid too can misplace such a shell.", "In such a compound of Ti, HSE06's gap may be too wide as well as too narrow, and the levels' depths err with it."], "on DD-RSH-CAM": ["Our DFT code then relaxed the perfect cell and two of the defect's structures in DD-RSH-CAM, on the same lattice. The perfect cell's atoms moved by up to 0.04 Å, which gained 0.33 eV, and the defect's structures were given the same moves beforehand. The valence-band top and the gap of 5.19 eV are DD-RSH-CAM's by our DFT code for the crystal's own cell, whose atoms were relaxed likewise, but on a k-mesh and with its symmetry kept. That widened the gap by 0.26 eV. DD-RSH-CAM's share of exact exchange falls from 100% at short range to 19% at long range, which is the inverse of the crystal's electronic permittivity, and is half way between at 0.3 Å. Where a band edge is made of d levels whose shell isn't full, DD-RSH-CAM's gap can be far too wide: by 1 to 3 eV in the monoxides from MnO to NiO (Liu et al., 2020, J. Phys.: Condens. Matter 32, 015502). In our tests it is 0.7 eV too wide in TiO₂, whose shell is empty, and in LiCoO₂, whose cobalt has no moment, it is 6.5 eV where HSE06 gives 4.2.", "At each structure's end our DFT code searched for a lower electronic state, with the net spin free. The atoms were held in that search, so it can miss a state that is lower only once they have moved. For the states that count it found none more than 0.03 eV lower.", "With r²SCAN, VASP also relaxed the states that are stable or nearly so in a larger supercell, of 130 atoms whose images lie 12.7 Å apart, and corrected them likewise. That changed their energies by +0.12 eV at +3 and −0.01 eV at +2. DD-RSH-CAM wasn't run in that cell, and its energies at those charges are given the same changes. A still larger cell might move a level by up to as much again, either way. Any other charge takes the change of the nearest one that was repeated without a trapped carrier. Where its own electron is spread and not trapped, that state takes the change of the one without it.", "As the Fermi level rises through the gap, the defect's charge seems to go from +3 to +2, then +1, then 0. (+3/+2) lies 3.62 eV above the valence-band top and 1.57 eV below the conduction-band bottom. (+2/+1) isn't settled: at a charge of +1, a further electron may well be held like the one before it, but this method can't show by how much. (+1/0) isn't settled: at a charge of +1, a further electron may well be held like the one before it, but this method can't show by how much. It isn't known whether the defect can turn negative.", "Counting from the valence-band top, the study from r²SCAN's energies, in HSE06's gap of 4.0 eV, has (+3/+2) at 3.42 eV; (+2/+1) not settled; (+1/0) not settled. That puts (+3/+2) 0.54 eV below HSE06's conduction-band bottom. That study's energy at a charge of +2 isn't plain r²SCAN's, whose self-interaction tends to spread a carrier. The trapped electron's energy is taken from its orbital, as calculated in the same structure without that carrier. Not all of that study's levels are settled.", "At a charge of +3, it has 6 O at 1.89 to 2.17 Å, where Ba had 12 O at 2.75 to 2.96 Å (of which 6 O are now 3.31 to 3.90 Å away), and lies 1.0 Å off the site, and 2 O atoms have moved 0.7 to 0.9 Å towards the defect's site. At a charge of +2, with one unpaired electron and 82% of the atoms' spin on one Ti, it has 6 O at 1.88 to 2.19 Å, where Ba had 12 O at 2.75 to 2.96 Å (of which 6 O are now 3.34 to 3.87 Å away), and lies 1.0 Å off the site, and 2 O atoms have moved 0.7 to 0.9 Å towards the defect's site.", "The defect's own relaxation in DD-RSH-CAM gained 0.38 eV at +3 and 0.65 eV at +2. With self-interaction taken out, the study in r²SCAN traps an electron 0.54 eV from the conduction-band bottom, at a charge of +2. Methods can differ by half an eV or more on such a carrier, even on one structure.", "At a charge of +2 the defect can capture a hole from the valence-band top, which frees 3.62 eV. The atoms then move, by 2.1 amu^½ Å in mass-weighted distance, and give 0.98 eV to phonons, so the emission peaks at 2.64 eV. Of that relaxation, 0.20 eV is the correction for the cell's size, mostly for the ions' polarisation beyond it. The motion and its forces are only those within the cell. By the forces that set off that motion, the phonons' mean energy is 87 meV, and so the Huang–Rhys factor is 11. That makes the band 0.69 eV wide at half its height in the cold, and 0.71 eV at 300 K. The two states' parabolas cross 1.8 eV up, which is the classical barrier to capture without light. Any error in DD-RSH-CAM's gap passes into these energies. Stiff modes rule the phonons' mean energy, so the Huang–Rhys factor is a lower bound. This isn't the light of a transition within Ta's own d or f shells, which wasn't calculated. This hybrid's light, as it's calculated here, wasn't checked against measurement.", "Where Ta has a partly filled d or f shell, its levels are less sure, since its starting structures and spins come from semilocal functionals, and a hybrid too can misplace such a shell."]}, "run_times": ["HSE06 single point, with a search for lower states, in our DFT code, 2 runs (60 atoms): 247 to 304 s each on 8 vCPUs (AMD EPYC, Intel Xeon).", "HSE06 relaxation, with a search for lower states, in our DFT code, 3 runs (60 atoms): 240 to 3,199 s each on 8 vCPUs (AMD EPYC, Intel Xeon).", "HSE06 band edges of the host in our DFT code (5 atoms): 7 s on 16 vCPUs (AMD EPYC).", "HSE06 relaxation of the host's own cell in our DFT code (5 atoms): 13 s on 8 vCPUs (AMD EPYC).", "HSE06 band edges of the host in our DFT code (5 atoms): 16 s on 8 vCPUs (Intel Xeon).", "DD-RSH-CAM single point, with a search for lower states, in our DFT code, 2 runs (60 atoms): 235 to 341 s each on 8 vCPUs (AMD EPYC).", "DD-RSH-CAM relaxation, with a search for lower states, in our DFT code, 3 runs (60 atoms): 403 to 3,784 s each on 8 vCPUs (AMD EPYC, Intel Xeon).", "DD-RSH-CAM band edges of the host in our DFT code (5 atoms): 13 s on 16 vCPUs (AMD EPYC).", "DD-RSH-CAM relaxation of the host's own cell in our DFT code (5 atoms): 23 s on 8 vCPUs (AMD EPYC).", "DD-RSH-CAM band edges of the host in our DFT code (5 atoms): 83 s on 8 vCPUs (Intel Xeon).", "HSE06 single point of a reference in our DFT code, 2 runs (1 atoms): 19 to 27 s each on 8 vCPUs (AMD EPYC).", "r²SCAN single point, with a search for lower states, in our DFT code, 3 runs (60 atoms): 25 to 131 s each on 8 vCPUs (AMD EPYC, Intel Xeon).", "r²SCAN single point of a reference in our DFT code, 2 runs (1 atoms): 2 to 4 s each on 8 vCPUs (AMD EPYC)."]}